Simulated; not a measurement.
{"formula": "YNiSn", "space_group": "Pnma", "property": "plasma frequency and Fermi velocity", "method": {"name": "r²SCAN", "program": "The DFT code and BoltzTraP2 26.3.1", "known_error": "In our tests on 28 metals, its plasma frequencies missed the measured ones by 13% in the median and were mostly too high, most of all in the magnets Fe and FeSn, at 1.7 and 2.6 times the measured."}, "notes": ["BoltzTraP2 interpolated the bands from 2565 irreducible k-points. The sums over the Fermi surface are at 300 K, without spin–orbit coupling. The plasma frequency is Drude's, unscreened. All electrons are taken to have one mean free path λ, which isn't calculated. Correlations that make electrons heavier are left out."], "caution": "The crystal's structure or ground state is in some doubt; see the notes after the results.", "values": {"plasma_frequency_eV": 3.5, "rms_fermi_velocity_1e5_m_per_s": 4.24, "resistivity_times_mean_free_path_1e-16_ohm_m2": 17.9, "lowest_plasma_frequency_eV": 3.07, "highest_plasma_frequency_eV": 4.21, "resistivity_times_mean_free_path_along_best_axis_1e-16_ohm_m2": 12.0, "resistivity_times_mean_free_path_along_worst_axis_1e-16_ohm_m2": 25.4}, "structure": {"cell": {"a": 7.145, "b": 4.448, "c": 7.646}, "sites": [["Y", "4c", 0.0132, 0.25, 0.2029], ["Ni", "4c", 0.302, 0.25, 0.915], ["Sn", "4c", 0.1904, 0.25, 0.5871]], "relaxed_in": "r²SCAN", "starting_structure": "a measured one from the Crystallography Open Database"}, "ground_state": {"method": "r²SCAN", "program": "dft", "energy_above_hull_meV_per_atom": 0, "magnetic_order": "none"}, "notes_on_the_results": {"notes": ["The plasma frequency is 4.21 eV along b, 3.10 along c and 3.07 along a, with a root mean square of 3.50.", "The resistivity times λ is 12.0 × 10⁻¹⁶ Ω m² along b, 22.3 along a and 25.4 along c, with a harmonic mean of 17.9.", "The remaining notes are on the crystal's structure and ground state.", "Learned potentials relaxed some other structures of this formula and put them higher, and DFT didn't calculate them, so one may still be lower."]}, "run_times": {"this_property": ["r²SCAN single point with band energies, 11 runs (12 atoms, 180 k-points): from 10 s (bands at 69 k-points) to 37 s (bands at 855 k-points) on 16 vCPUs (AMD EPYC), summing to 4.2 min.", "BoltzTraP2, band interpolation and Boltzmann transport, 5 runs (12 atoms, 6 bands): from 3 s (69 irreducible k-points) to 50 s (2,565 irreducible k-points) on 4 vCPUs (AMD EPYC), summing to 71 s.", "Together these used 71 vCPU-minutes."]}}